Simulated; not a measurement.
{"formula": "SrMg2F6", "space_group": "P-31m", "property": "electric field gradients and quadrupole couplings", "method": {"name": "r²SCAN", "program": "dft", "known_error": "In our tests on 74 crystals, 83 quadrupole couplings of various elements lay typically 10% from the measured ones, and within 25% four times in five, though small ones can be far off."}, "notes": ["The gradients are for atoms at rest. Vzz is the tensor's principal value of largest size. A coupling is the size of eQVzz/h, for the isotope's tabulated quadrupole moment Q (Stone, IAEA, INDC(NDS)-0833, 2021).", "The remaining notes are on the crystal's structure and ground state.", "The gap of a halide in r²SCAN is typically 25 to 35% too narrow, by our tests."], "values": {"sites": {"Sr": {"Vzz_1e21_V_per_m2": -2.84, "asymmetry": 0.0, "isotope": "87Sr", "quadrupole_coupling_size_MHz": 21.0, "highest_NQR_line_MHz": 3.49}, "Mg": {"Vzz_1e21_V_per_m2": 0.32, "asymmetry": 0.0, "Vzz_axis": "along c", "isotope": "25Mg", "quadrupole_coupling_size_MHz": 1.56, "highest_NQR_line_MHz": 0.469}, "F": {"Vzz_1e21_V_per_m2": -2.64, "asymmetry": 0.26}}}, "structure": {"cell": {"a": 5.227, "c": 5.181}, "sites": [["Sr", "1a", 0, 0, 0], ["Mg", "2d", "1/3", "2/3", 0.5], ["F", "6k", 0.3681, 0, 0.2904]], "relaxed_in": "r²SCAN", "starting_structure": "a calculated one from the Alexandria database"}, "ground_state": {"method": "r²SCAN", "program": "dft", "energy_above_hull_meV_per_atom": 21, "magnetic_order": "none"}, "run_times": {"this_property": ["r²SCAN single point with electric field gradients (9 atoms, 7×7×7 k-mesh): 6 s on 4 vCPUs (AMD EPYC)."]}}